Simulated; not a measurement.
{"formula": "Ru2PdPt8", "space_group": "C2/m", "property": "relaxed structure and formation energy", "method": {"name": "r²SCAN", "program": "dft", "known_error": "On alloys and other crystals with few anions or none in our tests, it missed measured formation enthalpies by 0.05 eV per atom and volumes by 1.5% on average. Its competing phases and elements may have used any of our builds. Put on one zero, their energies agreed within 0.13 meV per atom in nine of ten, but about one magnetic run in fifty ended in another state."}, "notes": ["A learned potential took the relaxation's first steps, and DFT finished it. No distortion of lower symmetry was looked for, except any that an order of spins or orbitals brings, so the crystal may be unstable against one.", "The values with spin–orbit coupling rest on a further run, with no atom moved and the spins started along c. All the others leave it out.", "The hull is built from a list of measured and predicted phases of these elements, in the same method. Most of those were relaxed by a learned potential and then loosely by DFT, which in a few left the potential's cell as it was.", "In our tests the cohesive energies of 22 transition metals missed by 0.4 eV per atom on average, and a compound carries its elements' errors in proportion.", "The states at the Fermi level are averaged over about 0.1 eV.", "A label such as Pt1 counts that element's sites, in the structure's order.", "The formation energy is relative to hcp Ru, fcc Pd (ferromagnetic in r²SCAN, unlike the real metal; the moments lower that metal by about 10 meV per Pd atom) and fcc Pt.", "Our list of phases has no other structure of this formula, so none was compared.", "The magnetic orders were compared without spin–orbit coupling, which is strong on Ru, and can change which is lowest."], "caution": "Some of these results are doubtful; see the notes after them.", "values": {"formation_energy_eV_per_atom": -0.014, "energy_above_hull_meV_per_atom": 10, "cohesive_energy_eV_per_atom": 5.66, "band_gap_eV": 0.0, "states_at_fermi_level_per_eV_per_atom": 1.24, "unenhanced_sommerfeld_coefficient_mJ_per_K2_per_mol_of_atoms": 2.92, "density_g_per_cm3": 18.89, "volume_Å3_per_atom": 14.94, "magnetic_order": "antiferromagnetic", "kind_of_order_is_decided_in_this_method": true, "net_moment_μB_per_formula_unit": 0.0, "formation_energy_with_spin_orbit_eV_per_atom": -0.014, "band_gap_with_spin_orbit_eV": 0.0, "states_at_fermi_level_with_spin_orbit_per_eV_per_atom": 1.22, "dimensions_of_bonding": 3, "is_polar": false, "nearest_neighbours_Å": {"Ru–Pt": 2.66, "Pt–Pt": 2.7, "Pd–Pt": 2.77}, "neighbours": {"Ru": "10 Pt at 2.66 to 2.82 Å and 2 Ru at 2.68 Å [cuboctahedron]", "Pd": "12 Pt at 2.77 to 2.83 Å [cuboctahedron]", "Pt1": "3 Ru (1 at 2.70 and 2 at 2.73 Å), 8 Pt at 2.73 to 2.84 Å and 1 Pd at 2.83 Å [cuboctahedron]", "Pt2": "8 Pt at 2.70 to 2.78 Å, 3 Ru (1 at 2.76 and 2 at 2.82 Å) and 1 Pd at 2.78 Å [cuboctahedron]", "Pt3": "3 Ru (1 at 2.66 and 2 at 2.72 Å), 7 Pt at 2.73 to 2.83 Å and 2 Pd at 2.80 Å [cuboctahedron]", "Pt4": "9 Pt at 2.74 to 2.84 Å, 2 Pd at 2.77 Å and 1 Ru at 2.77 Å [cuboctahedron]"}, "shortest_distances_of_other_pairs_Å": {"Pd–Pd": 3.89, "Ru–Pd": 3.92}, "lowest_mixture_of_other_formulas": [{"formula": "PdPt3", "space_group": "Cmmm", "share_of_atoms": 0.364, "formation_energy_eV_per_atom": -0.03, "structure_is_from": "Alexandria"}, {"formula": "RuPt", "space_group": "P4/nmm", "share_of_atoms": 0.364, "formation_energy_eV_per_atom": -0.037, "structure_is_from": "Alexandria"}, {"formula": "Pt", "share_of_atoms": 0.273}], "energy_above_that_mixture_meV_per_atom": 10}, "structure": {"cell": {"a": 14.126, "b": 3.888, "c": 6.198, "beta": 105.11}, "sites": [["Ru", "4i", 0.2708, 0, 0.3709], ["Pd", "2a", 0, 0, 0], ["Pt", "4i", 0.0945, 0, 0.4625], ["Pt", "4i", 0.1843, 0, 0.9171], ["Pt", "4i", 0.3612, 0, 0.8051], ["Pt", "4i", 0.4508, 0, 0.2697]], "relaxed_in": "r²SCAN", "before_relaxation": {"source": "a calculated one from the Alexandria database", "space_group": "C2/m", "cell": {"a": 14.222, "b": 3.92, "c": 6.25, "beta": 105.25}, "sites": [["Ru", "4i", 0.271, 0, 0.3704], ["Pd", "2a", 0, 0, 0], ["Pt", "4i", 0.0946, 0, 0.4624], ["Pt", "4i", 0.1842, 0, 0.9165], ["Pt", "4i", 0.3612, 0, 0.8056], ["Pt", "4i", 0.4509, 0, 0.2703]]}}, "notes_on_the_results": {"notes": ["Only some starts reach its moments, and DFT often gives such a metal moments that the real one lacks, so this one's may not be real.", "Spin–orbit coupling takes its largest spin moment from 0.61 to 0.39 μB."]}, "run_times": {"relaxation_and_ground_state": ["The learned potential PET-MAD, first guess at the structure, which DFT may not use (11 atoms): 12 s on 4 vCPUs (AMD EPYC).", "r²SCAN single point, 3 runs (11 atoms): from 19 s to 22 s (both of those: 72 k-points, spin-polarised) on 4 vCPUs (AMD EPYC), summing to 62 s.", "r²SCAN single point, 29 runs: from 8 s (11 atoms, 336 k-points, light settings) to 80 s (22 atoms, 168 k-points, spin-polarised, light settings) on 16 vCPUs, summing to 17 min.", "r²SCAN relaxation, 4 runs (spin-polarised): from 27 s (11 atoms, 225 k-points, 4 steps) to 97 s (22 atoms, 300 k-points, 5 steps) on 16 vCPUs (AMD EPYC), summing to 3.5 min.", "r²SCAN single point with band energies (22 atoms, 300 k-points, bands at 232 k-points, spin-polarised): 2.3 min on 16 vCPUs (AMD EPYC).", "r²SCAN single point with density of states (22 atoms, 81 k-points, 648-point k-mesh for the density of states, spin-polarised): 65 s on 16 vCPUs (AMD EPYC).", "r²SCAN+SOC single point with density of states (22 atoms, 81 k-points, 648-point k-mesh for the density of states): 4.6 min on 16 vCPUs (AMD EPYC).", "Together these used 7.7 vCPU-hours."]}}